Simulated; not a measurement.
{"formula": "Ti3RuPd4", "space_group": "P4/mmm", "property": "optical response and colour of a metal", "method": {"name": "r²SCAN", "program": "dft", "known_error": "In our tests on 21 metals, its reflectance near 633 nm missed the measured one by 4 percentage points in the median, but by 19 to 28 in copper, TiN and AuAl₂, and in an earlier test by 38 in VN."}, "notes": ["The spectrum is that of independent particles, without local fields or spin–orbit coupling. The free electrons' damping isn't calculated, but taken as 0.1 eV. The transitions between bands are smeared by 0.1 eV, and their lifetimes, which would smooth peaks and dips, are left out.", "A reflectance is a flat surface's at normal incidence, and the colour is that of its mirror reflection in daylight. They and ε are means over polarisations. The film is free-standing and has that mean ε, and the sunlight is AM1.5G. The sphere is far smaller than the wavelength, and a value for a range is a mean over photon energy.", "The lowest plasmon is taken as the first energy at which ε₁ rises through zero with an ε₂ under 2, or under 5 if that zero is sharp. The strongest peak of energy loss can lie far higher. Over 8 eV ε₁ often grazes zero, so the plasmon can be many eV wide, and another zero could have counted. Its energy hasn't been tested against measurement."], "values": {"unscreened_plasma_energy_of_free_electrons_eV": 3.68, "least_unscreened_plasma_energy_over_polarisations_eV": 2.59, "polarisation_of_plasmon_and_onset": "across c", "lowest_plasmon_eV": 10.13, "interband_onset_eV": null, "reflectance_percent": {"450 nm": 56, "550 nm": 52, "633 nm": 52, "650 nm": 52}, "permittivity_at_633_nm": {"ε1": 15, "ε2": 25}, "interband_ε2": {"0.5 eV": 51, "0.75 eV": 22, "1 eV": 14, "1.25 eV": 13, "1.5 eV": 19, "2 eV": 25, "3 eV": 28, "5 eV": 9.9}, "colour_CIELAB": {"L*": 77, "a*": 2, "b*": -3, "C*": 4}, "sunlight_absorbed_by_an_opaque_piece_percent": 47, "daylight_through_a_10_nm_film_percent": 17, "width_of_hyperbolic_range_eV": 0.0, "absorption_of_a_small_sphere_in_water_um2_per_um3": {"400 to 700 nm": 7.7, "700 to 1350 nm": 4.1}, "mean_interband_ε2_from_800_to_2500_nm": 20}, "structure": {"cell": {"a": 3.181, "c": 11.874}, "sites": [["Ti", "1a", 0, 0, 0], ["Ti", "2h", 0.5, 0.5, 0.3708], ["Ru", "1b", 0, 0, 0.5], ["Pd", "2g", 0, 0, 0.2591], ["Pd", "2h", 0.5, 0.5, 0.117]], "relaxed_in": "r²SCAN", "starting_structure": "a calculated one, made by putting other elements into a structure from the Materials Project or the Crystallography Open Database and relaxing it with the learned potential PET-OMat"}, "ground_state": {"method": "r²SCAN", "program": "dft", "energy_above_hull_meV_per_atom": 26, "magnetic_order": "none"}, "notes_on_the_results": {"notes": ["The free electrons' plasma energy is 3.68 eV (4.1 across c and 2.6 along c). The plasmon is given for light polarised across c, where the crystal conducts best. That polarisation's ε₁ first rises through zero at 1.00 eV, but with an ε₂ of 18 that is too damped to count as a plasmon. The lowest zero that is sharp, or has little loss, is the plasmon at 10.13 eV.", "Up to 8 eV, the mean ε₂ of the transitions between bands has a local peak of 29 at 2.9 eV. For light polarised across c, the ε₂ of the transitions between bands is already over 1 at 0.3 eV, the lowest energy that is looked at, so no onset is given. A clear window, in which it stays under 1 just above the plasmon, is looked for only where the plasmon lies under 5 eV.", "At 633 nm, depending on the polarisation, it reflects 51% across c and 55% along c, a contrast of 4 points.", "Between 0.5 and 5 eV, a small sphere of it in water absorbs with its most prominent peak at 0.98 eV, where its cross-section for each volume is 5.4 μm² per μm³ and ε is −0.98 + 18i for the polarisation that absorbs most. By 5 eV that cross-section has risen further, to 49. The sphere's plasmon needs ε₁ near −3.5 and a small ε₂.", "From 0.83 eV to 0.99 eV, ε₁ is negative for one polarisation and positive for another. But to count as hyperbolic it has to be larger in size than ε₂ in both, and no such range is 0.05 eV wide. Within that stretch it comes nearest at 0.91 eV, where ε is −5.7 + 19i across c and 4.6 + 14i along c."]}, "run_times": {"this_property": ["r²SCAN single point with independent-particle optics (8 atoms, 484 k-points, 242-point k-mesh for the optics, 142 bands, k·p interpolation between the k-points): 1.8 min on 4 vCPUs (AMD EPYC)."]}}